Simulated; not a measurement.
{"formula": "Sc6MnIr5", "space_group": "Cmmm", "property": "relaxed structure and formation energy", "method": {"name": "r²SCAN", "program": "our DFT code", "known_error": "On magnetic metals in our tests, it missed measured formation enthalpies by 0.08 eV per atom and volumes by 2% on average. Its competing phases and elements may have used any of our builds. Put on one zero, their energies agreed within 0.13 meV per atom in nine of ten, but about one magnetic run in fifty ended in another state."}, "notes": ["A learned potential took the relaxation's first steps, and DFT finished it. No distortion of lower symmetry was looked for, except any that an order of spins or orbitals brings, so the crystal may be unstable against one.", "The values with spin–orbit coupling rest on a further run, with no atom moved and the spins started along c. All the others leave it out. In our tests on six compounds, our DFT code and VASP differed by 0.01 eV per atom on average in the coupling's effect on the formation energy.", "The hull is built from a list of measured and predicted phases of these elements, in the same method. Most of those were relaxed by a learned potential and then loosely by DFT, which in a few left the potential's cell as it was.", "In our tests the cohesive energies of 22 transition metals missed by 0.4 eV per atom on average, and a compound carries its elements' errors in proportion.", "The states at the Fermi level are averaged over about 0.1 eV.", "A label such as Sc1 counts that element's sites, in the structure's order.", "The formation energy is relative to hcp Sc (ferromagnetic in r²SCAN, unlike the real metal; the moments lower that metal by about 40 meV per Sc atom), antiferromagnetic δ-Mn (lower in r²SCAN than its usual form) and fcc Ir.", "Our list of phases has no other structure of this formula, so none was compared.", "r²SCAN can give a metal moments that are too large, or that the real one lacks, and can choose the wrong order."], "values": {"formation_energy_eV_per_atom": -0.954, "energy_above_hull_meV_per_atom": 15, "cohesive_energy_eV_per_atom": 6.21, "band_gap_eV": 0.0, "states_at_fermi_level_per_eV_per_atom": 0.3, "unenhanced_sommerfeld_coefficient_mJ_per_K2_per_mol_of_atoms": 0.71, "density_g_per_cm3": 10.49, "volume_Å3_per_atom": 16.96, "magnetic_order": "ferromagnetic", "kind_of_order_is_decided_in_this_method": true, "net_moment_μB_per_formula_unit": 4.16, "formation_energy_with_spin_orbit_eV_per_atom": -0.938, "band_gap_with_spin_orbit_eV": 0.0, "states_at_fermi_level_with_spin_orbit_per_eV_per_atom": 0.3, "dimensions_of_bonding": 3, "is_polar": false, "nearest_neighbours_Å": {"Sc–Ir": 2.75, "Sc–Mn": 2.83}, "neighbours": {"Sc1": "6 Ir (2 at 2.77 and 4 at 2.78 Å), 2 Mn at 2.83 Å and 6 Sc (1 at 3.16, 4 at 3.26 and 1 at 3.36 Å)", "Sc2": "7 Ir at 2.75 to 2.84 Å, 1 Mn at 2.85 Å and 6 Sc at 3.16 to 3.28 Å", "Mn": "8 Sc (4 at 2.83 and 4 at 2.85 Å) and 6 Ir (4 at 3.18 and 2 at 3.26 Å)", "Ir1": "8 Sc (4 at 2.77 and 4 at 2.84 Å), 4 Ir at 3.23 Å and 2 Mn at 3.26 Å", "Ir2": "8 Sc (2 at 2.78, 4 at 2.81 and 2 at 2.83 Å), 2 Mn at 3.18 Å and 4 Ir (2 at 3.26 and 2 at 3.33 Å)", "Ir3": "8 Sc (2 at 2.75, 2 at 2.78 and 4 at 2.80 Å) and 6 Ir (2 at 3.21, 2 at 3.23 and 2 at 3.26 Å)"}, "lowest_mixture_of_other_formulas": [{"formula": "ScIr", "space_group": "Pm-3m", "share_of_atoms": 0.714, "formation_energy_eV_per_atom": -1.122, "structure_is_from": "the Materials Project"}, {"formula": "Sc2Mn3Ir", "space_group": "C2/m", "share_of_atoms": 0.167, "formation_energy_eV_per_atom": -0.473, "structure_is_from": "Alexandria"}, {"formula": "Sc11Ir4", "space_group": "Fm-3m", "share_of_atoms": 0.119, "formation_energy_eV_per_atom": -0.746, "structure_is_from": "the Materials Project"}], "energy_above_that_mixture_meV_per_atom": 15}, "structure": {"cell": {"a": 4.557, "b": 13.693, "c": 6.523}, "sites": [["Sc", "4k", 0, 0, 0.2576], ["Sc", "8n", 0, 0.3299, 0.2517], ["Mn", "2b", 0.5, 0, 0], ["Ir", "2c", 0.5, 0, 0.5], ["Ir", "4i", 0, 0.1616, 0], ["Ir", "4j", 0, 0.1672, 0.5]], "relaxed_in": "r²SCAN", "before_relaxation": {"source": "a calculated one from the Alexandria database", "space_group": "Cmmm", "cell": {"a": 4.609, "b": 13.816, "c": 6.39}, "sites": [["Sc", "4k", 0, 0, 0.2516], ["Sc", "8n", 0, 0.3319, 0.2503], ["Mn", "2b", 0.5, 0, 0], ["Ir", "2c", 0.5, 0, 0.5], ["Ir", "4i", 0, 0.1634, 0], ["Ir", "4j", 0, 0.1669, 0.5]]}}, "run_times": {"relaxation_and_ground_state": ["The learned potential PET-OMat, first guess at the structure, which DFT may not use (12 atoms): 8 s on 4 vCPUs (Intel Xeon).", "Our DFT code, r²SCAN single point, 3 runs (12 atoms, spin-polarised): from 30 s (160 k-points, light settings) to 53 s (48 k-points) on 4 vCPUs (AMD EPYC), summing to 2.0 min.", "Our DFT code, r²SCAN single point, 10 runs (spin-polarised): from 13 s (12 atoms, 320 k-points, light settings) to 82 s (48 atoms, 120 k-points) on 16 vCPUs, summing to 6.6 min.", "Our DFT code, r²SCAN relaxation, 6 runs (spin-polarised): from 43 s (12 atoms, 192 k-points, 10 steps) to 7.1 min (48 atoms, 60 k-points, 13 steps) on 16 vCPUs (AMD EPYC), summing to 16 min.", "Our DFT code, r²SCAN single point with band energies (12 atoms, 432 k-points, bands at 214 k-points, spin-polarised): 33 s on 16 vCPUs (Intel Xeon).", "Our DFT code, r²SCAN single point with density of states (12 atoms, 135 k-points, 1,080-point k-mesh for the density of states, spin-polarised): 16 s on 16 vCPUs (Intel Xeon).", "Our DFT code, r²SCAN+SOC single point with density of states (12 atoms, 135 k-points, 1,080-point k-mesh for the density of states): 69 s on 16 vCPUs (AMD EPYC).", "Together these used 6.7 vCPU-hours."]}}